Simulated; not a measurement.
{"formula": "CoO2", "space_group": "C2/m", "property": "lattice thermal conductivity", "of": {"temperature_K": 300}, "method": {"name": "the phonons' Boltzmann equation with three-phonon, four-phonon and isotope scattering but none by spins, and wave-like tunnelling between branches, on forces from r²SCAN+U+rVV10", "program": "The DFT code, phono3py 4.13 and FourPhonon 1.3, with our own scripts for the force constants", "known_error": "In our test of r²SCAN+rVV10 near 300 K on 14 crystals of layers or chains, and none of molecules, it was typically a factor of 1.4 from the measured value, and mostly too high. None of those was a metal or a magnet, or held hydrogen."}, "notes": ["The conductivity is a mean over directions, for the perfect lattice as it is at 0 K, whether or not that survives to this temperature.", "The force constants were fitted to the forces in 156 randomly displaced supercells, with Born charges found by perturbation theory with PBEsol+U, on the crystal as relaxed in that, with a U of 3.32 eV on Co.", "Across weak bonds the value is the least sure: in three layered crystals, other random supercells moved it by 11 to 24%, and the ratio of the best direction to the worst by up to 37%.", "The forces are those of the antiferromagnetic state that was calculated, at 0 K. Heat that the spins carry is left out, and so is their scattering of phonons. That scattering would lower the lattice's part, above all where the spins are disordered. In our test at 300 K, MnF₂, MnO and MnTe, and NiO and Fe₂O₃ with a U, came out at 0.7 to 1.4 times their measured conductivities, but Cr₂O₃ at 3.4 times.", "The strongest bonds set the cubic forces' share, which says little of a loosely held atom.", "The carriers' medians are weighted by the heat that each mode carries, and that of the free path needn't be the product of the other two. These medians follow whichever modes still carry the heat, so more scattering can raise them.", "The carriers' speed along a direction is only its part that way, and the figures that name no direction are of the mean.", "Branches are counted from the lowest at each wavevector.", "The phonons' mesh has 6,006 wavevectors, and a listed mode's share of the heat is that of all its equivalent wavevectors together. The modes nearest Γ also stand for the longer waves that the mesh misses, so their shares, and those of the lowest frequencies, depend on the mesh.", "The grains' walls are taken to scatter every phonon. The values by axis within one grain have the bulk crystal's tunnelling.", "The heat capacity and the diffusivity too are the vibrations' alone.", "Wavevectors q are in the reciprocal axes of the conventional cell.", "The remaining notes are on the crystal's structure and ground state.", "In our tests on oxides, the gap in r²SCAN with a U missed measured ones by 0.5 eV on average, and was about as often too wide as too narrow.", "r²SCAN+U+rVV10 can choose the wrong magnetic order, or give one to a crystal that really has none."], "caution": "The crystal's structure or ground state is in some doubt; see the notes after the results.", "structure": {"cell": {"a": 4.895, "b": 2.783, "c": 5.425, "beta": 126.36}, "sites": [["Co", "2a", 0, 0, 0], ["O", "4i", 0.4726, 0, 0.2129]], "relaxed_in": "r²SCAN+U+rVV10 (U = 2.3 eV on Co)", "starting_structure": "a calculated one from the Materials Project"}, "values": {"conductivity_W_per_m_K": 150, "conductivity_by_axis_W_per_m_K": {"a": 250, "b": 210, "c": 90}, "principal_conductivities_W_per_m_K": [4.1, 210, 250], "isotopically_pure_conductivity_W_per_m_K": 160, "conductivity_in_100_nm_grains_W_per_m_K": 69, "conductivity_by_axis_within_one_100_nm_grain_W_per_m_K": {"a": 110, "b": 94, "c": 40}, "frequency_below_which_heat_is_carried_in_100_nm_grains_cm-1": {"50%": 196, "90%": 380}, "percent_of_heat_by_the_lowest_three_branches_in_100_nm_grains": 92, "lattice_thermal_diffusivity_mm2_per_s": 55, "isochoric_heat_capacity_MJ_per_m3_K": 2.81, "heat_carriers": {"median_free_path_nm": 110, "median_speed_km_per_s": 5.2, "median_lifetime_ps": 17, "percent_of_heat_capacity_that_carries_half_the_heat": 6.6}, "heat_carriers_along_the_best_direction": {"median_speed_km_per_s": 4.8, "median_lifetime_ps": 17, "percent_of_heat_capacity_that_carries_half_the_heat": 4.2}, "heat_carriers_along_the_worst_direction": {"median_speed_km_per_s": 1.5, "median_lifetime_ps": 30, "percent_of_heat_capacity_that_carries_half_the_heat": 0.4}, "frequency_below_which_heat_is_carried_cm-1": {"50%": 156, "90%": 322}, "percent_of_heat_by_frequency_cm-1": {"0 to 50": 9, "50 to 100": 20, "100 to 150": 20, "150 to 200": 17, "200 to 250": 13, "250 to 300": 9, "300 to 350": 5, "350 to 400": 2, "400 to 450": 0, "over 450": 5}, "percent_of_heat_by_branch": {"1": 22, "2": 35, "3": 39, "4": 2, "5": 1, "6": 1, "7 to 9": 1}, "modes_that_carry_the_most_heat": [{"branch": 3, "at": "q = (0, 1/21, 1/13)", "equivalent_wavevectors": 4, "frequency_cm-1": 48, "speed_km_per_s": 8.1, "lifetime_ps": 200, "percent_of_heat": 1.6}, {"branch": 3, "at": "q = (0, 1/21, 0)", "equivalent_wavevectors": 2, "frequency_cm-1": 47, "speed_km_per_s": 8.2, "lifetime_ps": 280, "percent_of_heat": 1.3}, {"branch": 3, "at": "q = (1/11, 1/21, −1/11)", "equivalent_wavevectors": 4, "frequency_cm-1": 69, "speed_km_per_s": 8.2, "lifetime_ps": 130, "percent_of_heat": 1.1}, {"branch": 3, "at": "q = (1/11, 0, −1/11)", "equivalent_wavevectors": 2, "frequency_cm-1": 52, "speed_km_per_s": 8.3, "lifetime_ps": 190, "percent_of_heat": 1.0}, {"branch": 3, "at": "q = (1/11, 1/21, −2/143)", "equivalent_wavevectors": 4, "frequency_cm-1": 70, "speed_km_per_s": 8.1, "lifetime_ps": 120, "percent_of_heat": 1.0}, {"branch": 3, "at": "q = (1/11, 0, −2/143)", "equivalent_wavevectors": 2, "frequency_cm-1": 52, "speed_km_per_s": 8.3, "lifetime_ps": 180, "percent_of_heat": 0.9}, {"branch": 3, "at": "q = (1/11, 1/21, −24/143)", "equivalent_wavevectors": 4, "frequency_cm-1": 70, "speed_km_per_s": 8.0, "lifetime_ps": 96, "percent_of_heat": 0.6}, {"branch": 3, "at": "q = (1/11, 1/21, 9/143)", "equivalent_wavevectors": 4, "frequency_cm-1": 72, "speed_km_per_s": 7.9, "lifetime_ps": 93, "percent_of_heat": 0.6}], "heat_capacity_weighted_anharmonic_linewidth_percent_of_frequency": 0.3, "cubic_forces_at_classical_thermal_displacements_percent_of_harmonic": 12, "four_phonon_percent_of_heat_carrying_phonons_scattering": 5, "tunnelling_percent_of_conductivity": 0}, "ground_state": {"method": "r²SCAN+U+rVV10", "program": "dft", "energy_above_hull_meV_per_atom": 200, "magnetic_order": "antiferromagnetic"}, "notes_on_the_results": {"notes": ["The direction of the lowest principal value lies along the normal to a and b.", "The conductivity would be 10% higher without four-phonon scattering, and 25% lower in the relaxation-time approximation.", "Our own correction for the longest sound waves, which phono3py's mesh samples poorly, gives 4% of the conductivity.", "By the fitted force constants, the lowest optical mode at Γ is 528 cm⁻¹, moving the atoms mostly along a, with 100% of its kinetic energy on O; and the lowest mode of the waves that double the cell, at q = (0, 0, 1/2), is 34 cm⁻¹, moving the atoms mostly along b, with 65% of its kinetic energy on Co and 35% on O. Under 40 cm⁻¹ the fit can be off by tens of cm⁻¹, and can hide a weak instability.", "A separate calculation of its harmonic spectrum, by frozen waves, found no imaginary mode at its own wavevectors.", "The remaining notes are on the crystal's structure and ground state.", "The crystal's relaxation moved far from the starting structure.", "The crystal's structure is within 0.1 Å of space group R-3m.", "Another structure of this formula, one from our own calculations in space group Pnnm, lies 85 meV per atom below the crystal.", "Another structure of this formula, in space group C2/m, lies 52 meV per atom below the crystal."]}, "run_times": {"this_property": ["Drawing of randomly displaced supercells: 1 s on 4 vCPUs (AMD EPYC).", "r²SCAN+U+rVV10 single point, 152 runs (spin-polarised): from 10 s (24 atoms, 18 k-points) to 42 s (30 atoms, 48 k-points) on 16 vCPUs (AMD EPYC), summing to 48 min.", "r²SCAN+U+rVV10 single point, 8 runs (18 atoms, 3×3×3 k-mesh, spin-polarised): 35 to 38 s each on 4 vCPUs (AMD EPYC), summing to 4.9 min.", "PBEsol+U single point, 5 runs (6 atoms, spin-polarised): from 4 s (80 k-points, light settings) to 16 s (640 k-points) on 4 vCPUs (AMD EPYC), summing to 40 s.", "PBEsol+U search for the lowest filling of the orbitals, 2 runs (6 atoms, spin-polarised, light settings): 3 s (36 k-points) and 13 s (48 k-points) on 4 vCPUs (AMD EPYC).", "PBEsol+U relaxation, 2 runs (6 atoms, spin-polarised): 11 s (270 k-points, 2 steps) and 28 s (324 k-points, 10 steps) on 4 vCPUs (AMD EPYC).", "PBEsol+U relaxation (6 atoms, 588 k-points, spin-polarised, 2 steps): 9 s on 16 vCPUs (AMD EPYC).", "PBEsol+U single point with band energies (6 atoms, 588 k-points, bands at 518 k-points, spin-polarised): 12 s on 16 vCPUs (AMD EPYC).", "PBEsol+U single point with band energies (6 atoms, 588 k-points, bands at 24 k-points, spin-polarised): 15 s on 4 vCPUs (AMD EPYC).", "PBEsol+U DFPT permittivity and Born charges with their ground state (6 atoms, 384 k-points, 384-point k-mesh for the field's response in a reduced basis, 1,280-point k-mesh for the sum of the electric susceptibility, spin-polarised): 3.0 min on 16 vCPUs (AMD EPYC).", "phono3py and FourPhonon, phonon Boltzmann transport with three-phonon scattering and randomly sampled four-phonon processes, after a fit of force constants to given forces (3 atoms, 6,006 three-phonon q-points): 12 min on 16 vCPUs (Intel Xeon).", "Together these used 17 vCPU-hours."]}}